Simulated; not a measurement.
{"material": "amorphous Si₅₀Al₃₅Sr₁₅ oxynitride with 11% N", "family": "silicate glasses and oxynitrides", "design": {"base": "Si", "second": "Al", "second_percent": 35, "third": "Sr", "third_percent": 15, "fourth": null, "fourth_percent": 0, "nitrogen": 11}, "nominal_atomic_percent": {"Al": 13.53, "N": 6.75, "O": 54.61, "Si": 19.32, "Sr": 5.8}, "method": "One cell of this glass, which learned potentials quenched from the melt and DFT then relaxed. One cell's values scatter about the glass's. Springs kept the hot anions from pairing. So fast a quench leaves more disorder than a real glass has, and the composition may really crystallise or unmix. VASP then calculated the cells in r²SCAN+rVV10 at one k-point, without spin. A learned potential proposes how the ions follow a strain or a field, and directions in which it slides are pinned. That can leave one cell's modulus a fifth too high. The moduli are Voigt's averages, an upper bound. Neighbours are counted within 1.32 times the cation's usual distance to its three nearest anions, and their means are over the cations. The mean bond length averages each kind of bond's median. The formation energy is from the elements' crystals and molecules, with no correction. The electrons' responses are plain r²SCAN's. The spectrum is of independent electrons on a finer mesh, with the empty bands raised by HSE06's shift. Tauc's line is fitted where α is 30,000 to 200,000 per cm, and no gap is given where it ends well below the cells' lowest transitions. The index is at 633 nm, from ε∞ in a finite field, with that spectrum's dispersion.", "check_against_measurements": {"summary": "Against measurements on dense films and bulk glasses of oxides and oxynitrides, this method's mean error, and its root-mean-square error in a change, were: density 1% low and 5% (45 cases); Young's modulus 18% low and 21% (29 cases); index 1% high and 3% (34 cases); dielectric constant κ 3% low and 37% (76 cases); Tauc gap 13% low and 23% (31 cases, and 1 with no value). Over amorphous materials of all sorts, they were 1% high and 2% for 50 bond lengths, and 1% high and 13% for 53 coordination numbers. No formation energy or thermal conductivity was compared.", "properties": {"density": {"bar": "met", "least_change_taken_as_resolved": "12%"}, "Young's modulus": {"bar": "missed, with an error in a change of 21% (23% among films), against a bar of 11% and 64% for predicting no change", "least_change_taken_as_resolved": "26%"}, "refractive index": {"bar": "missed, with an error in a change of 4.1% among films, against a bar of 3.5% and 19% for predicting no change", "least_change_taken_as_resolved": "7%"}, "dielectric constant κ": {"bar": "missed, with an error in a change of 37% (45% among films), against a bar of 15% and 90% for predicting no change", "least_change_taken_as_resolved": "45%"}, "Tauc gap": {"bar": "missed, with an error in a change of 23%, against a bar of 9% and 39% for predicting no change", "least_change_taken_as_resolved": "26%"}, "mean bond length": {"bar": "missed, with an error in a change of 2.7% among films, against a bar of 2% and 22% for predicting no change", "least_change_taken_as_resolved": "4%"}, "mean coordination number": {"bar": "missed, with an error in a change of 13% (15% among films), against a bar of 10% and 69% for predicting no change", "least_change_taken_as_resolved": "17%"}}}, "atoms_in_the_cell": {"Al": 13, "N": 7, "O": 52, "Si": 19, "Sr": 5}, "density_g_per_cm3": 2.766, "youngs_modulus_gpa": 82.921, "mean_coordination": 4.405, "mean_bond_length_angstrom": 1.887, "formation_energy_ev_per_atom": -2.857, "static_dielectric_constant": 6.596, "refractive_index": 1.593, "tauc_gap_ev": 5.702, "bulk_modulus_gpa": 56.077, "shear_modulus_gpa": 33.074, "electronic_dielectric_constant": 2.497, "hse06_gap_between_levels_at_gamma_ev": 4.803, "failures": [], "structure_from_the_learned_potential": {"cubic_cell_side_angstrom": 11.07, "positions_angstrom": {"Al": [[8.584, 4.666, 4.569], [9.058, 10.809, 9.772], [3.466, 6.91, 1.089], [0.468, 9.808, 8.128], [8.257, 2.504, 8.735], [2.127, 1.068, 3.082], [0.972, 5.513, 2.394], [8.777, 5.919, 1.981], [9.57, 9.574, 3.75], [11.031, 3.092, 2.803], [1.875, 5.344, 5.568], [10.04, 4.497, 9.534], [0.393, 6.307, 11.057]], "N": [[10.118, 10.903, 0.178], [1.391, 3.767, 1.77], [9.914, 2.284, 1.581], [9.75, 3.341, 8.122], [0.622, 4.015, 6.075], [7.623, 0.909, 9.663], [1.452, 6.928, 9.589]], "O": [[9.748, 8.925, 2.15], [8.635, 3.532, 10.392], [1.807, 6.383, 1.126], [3.838, 1.004, 8.895], [1.761, 9.702, 9.378], [4.503, 5.55, 0.921], [0.163, 1.179, 5.799], [6.51, 10.146, 5.436], [9.0, 8.822, 10.571], [7.833, 6.856, 0.822], [3.742, 1.432, 2.433], [6.35, 8.228, 3.225], [9.959, 10.487, 8.365], [9.212, 5.256, 6.095], [9.966, 4.156, 3.666], [9.752, 6.24, 10.244], [1.312, 2.465, 3.962], [0.887, 0.593, 2.003], [3.845, 7.437, 2.712], [10.975, 9.809, 4.681], [6.068, 0.726, 3.362], [1.763, 5.662, 3.889], [7.203, 2.142, 1.016], [5.129, 9.18, 7.442], [5.459, 2.593, 10.207], [1.493, 10.314, 6.803], [3.488, 4.548, 5.62], [0.742, 1.922, 10.802], [10.498, 6.045, 1.668], [3.977, 3.563, 8.161], [2.563, 2.213, 6.323], [7.076, 3.911, 5.004], [0.44, 8.455, 0.289], [8.038, 4.383, 1.67], [4.474, 9.946, 2.457], [2.22, 0.027, 4.483], [2.928, 3.177, 10.504], [8.726, 8.342, 4.684], [7.454, 7.026, 9.247], [8.497, 10.921, 3.742], [7.413, 1.418, 5.568], [7.995, 6.151, 3.637], [5.063, 2.465, 5.986], [7.013, 3.036, 7.628], [3.236, 8.347, 0.007], [0.479, 4.502, 10.467], [11.06, 8.16, 7.699], [5.506, 0.351, 0.605], [4.417, 8.812, 4.906], [1.864, 6.533, 6.809], [6.591, 7.502, 5.719], [10.772, 5.63, 8.033]], "Si": [[1.083, 2.493, 5.619], [0.881, 6.835, 8.025], [7.171, 0.25, 4.486], [6.487, 1.43, 10.831], [6.699, 2.778, 6.077], [1.441, 3.351, 0.122], [4.982, 0.39, 2.212], [7.404, 7.563, 4.252], [10.934, 1.118, 0.855], [3.783, 3.303, 6.573], [8.448, 7.251, 10.458], [10.159, 9.318, 0.675], [1.773, 8.396, 10.322], [10.318, 4.401, 6.963], [4.732, 8.584, 3.306], [3.964, 2.5, 9.434], [5.655, 8.854, 5.99], [8.56, 3.038, 0.972], [0.881, 10.805, 5.394]], "Sr": [[3.789, 0.077, 6.48], [6.28, 5.06, 10.685], [8.806, 7.524, 7.172], [4.491, 9.915, 9.679], [3.79, 4.253, 2.894]]}}, "structure_relaxed_by_dft": {"cubic_cell_side_angstrom": 11.058, "positions_angstrom": {"Al": [[8.588, 4.664, 4.563], [9.037, 10.778, 9.758], [3.454, 6.903, 1.083], [0.465, 9.807, 8.117], [8.247, 2.5, 8.734], [2.137, 1.064, 3.075], [0.954, 5.513, 2.393], [8.753, 5.931, 1.968], [9.566, 9.549, 3.748], [11.03, 3.081, 2.804], [1.881, 5.341, 5.562], [10.023, 4.498, 9.513], [0.379, 6.309, 11.047]], "N": [[10.107, 10.892, 0.173], [1.385, 3.764, 1.77], [9.903, 2.281, 1.581], [9.732, 3.336, 8.108], [0.638, 4.006, 6.078], [7.613, 0.905, 9.655], [1.451, 6.92, 9.586]], "O": [[9.714, 8.903, 2.143], [8.626, 3.523, 10.378], [1.798, 6.374, 1.129], [3.837, 1.007, 8.881], [1.745, 9.701, 9.379], [4.492, 5.543, 0.894], [0.174, 1.166, 5.783], [6.505, 10.122, 5.434], [8.974, 8.827, 10.546], [7.807, 6.869, 0.814], [3.743, 1.427, 2.422], [6.342, 8.212, 3.22], [9.943, 10.489, 8.345], [9.218, 5.266, 6.084], [9.968, 4.147, 3.664], [9.727, 6.241, 10.225], [1.326, 2.461, 3.956], [0.891, 0.596, 1.999], [3.848, 7.403, 2.711], [10.99, 9.781, 4.652], [6.066, 0.72, 3.374], [1.752, 5.652, 3.884], [7.194, 2.145, 1.018], [5.123, 9.169, 7.447], [5.448, 2.596, 10.209], [1.503, 10.293, 6.796], [3.493, 4.55, 5.613], [0.732, 1.924, 10.78], [10.474, 6.048, 1.655], [3.984, 3.572, 8.155], [2.572, 2.207, 6.322], [7.087, 3.905, 5.008], [0.423, 8.432, 0.287], [8.033, 4.392, 1.66], [4.47, 9.926, 2.454], [2.244, 0.029, 4.478], [2.913, 3.179, 10.485], [8.718, 8.326, 4.688], [7.429, 7.029, 9.223], [8.503, 10.901, 3.755], [7.418, 1.411, 5.586], [7.988, 6.141, 3.629], [5.066, 2.457, 5.98], [6.993, 3.045, 7.641], [3.225, 8.343, 0.021], [0.463, 4.504, 10.461], [11.044, 8.154, 7.702], [5.506, 0.348, 0.611], [4.408, 8.795, 4.908], [1.86, 6.534, 6.797], [6.577, 7.475, 5.715], [10.771, 5.614, 8.034]], "Si": [[1.093, 2.485, 5.614], [0.884, 6.827, 8.023], [7.173, 0.245, 4.497], [6.482, 1.428, 10.82], [6.7, 2.773, 6.084], [1.428, 3.353, 0.124], [4.985, 0.384, 2.218], [7.394, 7.55, 4.251], [10.92, 1.117, 0.852], [3.789, 3.302, 6.566], [8.426, 7.254, 10.435], [10.141, 9.312, 0.674], [1.767, 8.39, 10.315], [10.316, 4.393, 6.953], [4.719, 8.565, 3.307], [3.96, 2.505, 9.425], [5.647, 8.835, 5.992], [8.552, 3.041, 0.971], [0.899, 10.78, 5.38]], "Sr": [[3.803, 0.077, 6.472], [6.248, 5.069, 10.616], [8.8, 7.521, 7.159], [4.478, 9.912, 9.693], [3.777, 4.272, 2.884]]}}, "run_times": ["melt and quench on the learned potential PET-MAD-S 1.6, 6 runs (96 to 101 atoms): 3,089 to 5,055 s each on 4 vCPUs (Intel Xeon).", "r²SCAN+rVV10 relaxation in VASP, 6 runs (96 to 101 atoms): 230 to 446 s each on 16 vCPUs (AMD EPYC, Intel Xeon).", "r²SCAN response to a field in VASP, 4 runs (96 to 101 atoms): 760 to 1,560 s each on 16 vCPUs (AMD EPYC, Intel Xeon).", "r²SCAN+rVV10 force constants in VASP, 4 runs (96 to 101 atoms): 470 to 770 s each on 16 vCPUs (AMD EPYC, Intel Xeon).", "r²SCAN+rVV10 elastic constants in VASP, 6 runs (96 to 101 atoms): 582 to 1,218 s each on 16 vCPUs (AMD EPYC, Intel Xeon).", "HSE06 levels in VASP, 4 runs (96 to 101 atoms): 99 to 169 s each on 16 vCPUs (AMD EPYC, Intel Xeon).", "r²SCAN optical spectrum in VASP, 4 runs (96 to 101 atoms): 408 to 960 s each on 16 vCPUs (AMD EPYC, Intel Xeon)."]}